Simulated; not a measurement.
{"formula": "Tl2SeO4", "space_group": "Pnma", "property": "relaxed structure and ground state", "method": {"name": "PBE", "program": "dft", "in_general": "The crystal is relaxed with density functional theory in a plane-wave PAW code, using PBE, a GGA functional, with spin. DFT starts from a learned potential's guess (PET-MAD or PET-OMat) where that lies near the starting structure, and from the starting structure too where the guess goes far. A few collinear magnetic orders are tried wherever a moment survives, and the relaxation keeps the starting symmetry unless such an order lowers it. All this is at 0 K, for perfectly ordered crystals, without zero-point energy, spin–orbit coupling, a Hubbard U or long-range dispersion forces.", "caveats": ["Spin–orbit coupling, which is left out, may narrow this gap. In our tests on 202 insulators with thallium, pooled over methods from PBE and r²SCAN to hybrids and G₀W₀, it took 0.15 eV off the gap in the median, and up to 1.0."]}, "structure": {"cell": {"a": 8.367, "b": 6.487, "c": 11.071}, "sites": [["Tl", "4c", -0.0799, 0.25, 0.1816], ["Tl", "4c", 0.3437, 0.25, 0.948], ["Se", "4c", 0.3431, 0.25, 0.6373], ["O", "4c", 0.1935, 0.25, 0.5372], ["O", "4c", 0.5159, 0.25, 0.561], ["O", "8d", 0.3337, 0.0423, 0.7279]], "relaxed_in": "PBE", "starting_structure": "a measured one from the Crystallography Open Database", "before_relaxation": {"space_group": "Pnma", "cell": {"a": 7.938, "b": 6.084, "c": 10.965}, "sites": [["Tl", "4c", 0.0017, 0.25, 0.2162], ["Tl", "4c", 0.3283, 0.25, 0.9164], ["Se", "4c", 0.2915, 0.25, 0.5784], ["O", "4c", 0.218, 0.25, 0.4399], ["O", "4c", 0.495, 0.25, 0.5768], ["O", "8d", 0.2202, 0.032, 0.6448]]}}, "values": {"volume_Å3_per_atom": 21.46, "density_g_per_cm3": 6.1, "formation_energy_eV_per_atom": -0.833, "band_gap_eV": 3.28, "least_direct_gap_eV": 3.4, "magnetic_order": "none"}, "measured": ["The calculation began from the structure of COD 1533173 (Journal of Solid State Chemistry 177, 1127, 2004)."], "notes_on_the_results": {"notes": ["Relaxed Tl₂SeO₄: space group Pnma, 28 atoms in the primitive cell, 21.46 Å³ per atom, 6.10 g/cm³", "Neighbours: Tl1 has 6 O at 2.80 to 3.08 Å [distorted TlO₆ trigonal prism; 2 more O at 3.55 Å]. Tl2 has 4 O (1 at 2.74, 2 at 2.79 and 1 at 2.93 Å) [TlO₄, with angles of 58, 86, 95 and 179°; 2 more O at 3.40 Å]. Se has 4 O (2 at 1.67 and 2 at 1.68 Å) [SeO₄ tetrahedron]. O1 has 1 Se at 1.67 Å and 2 Tl at 2.93 and 3.08 Å. O2 has 1 Se at 1.67 Å and 2 Tl at 2.74 and 2.80 Å. O3 has 1 Se at 1.68 Å and 3 Tl (1 at 2.79, 1 at 2.85 and 1 at 3.02 Å).", "DFT ends in this structure from the starting structure. From a learned potential's guess it ends with 28 of the 28 atoms over 0.15 Å from their places here, by up to 1.77 Å for O, in a cell that is strained by up to 8%. That is 103 meV higher for all 28 atoms together, though on another k-mesh.", "Formation energy: −0.833 eV per atom, from hcp Tl (space group P6_3/mmc), trigonal Se (space group P3_121) and O₂ molecules.", "Magnetism: no moments survive from a start with parallel spins.", "Band gap (PBE): 3.28 eV, indirect, from a point near k = (0, 0.4, 0) to a point near k = (0.42, 0.36, 0). The least direct gap is 3.40 eV, at a point near k = (0.42, 0.43, 0). Spin–orbit coupling, which is left out, may narrow this gap. In our tests on 202 insulators with thallium, pooled over methods from PBE and r²SCAN to hybrids and G₀W₀, it took 0.15 eV off the gap in the median, and up to 1.0. Here k is in the reciprocal axes of the conventional cell."]}, "run_times": {"this_calculation": ["The learned potential PET-MAD, first guess at the structure, which DFT may not use (28 atoms): 12 s on 4 vCPUs (AMD EPYC).", "PBE single point, 2 runs (28 atoms, spin-polarised): 31 s (16 k-points) and 34 s (24 k-points) on 4 vCPUs (Intel Xeon).", "PBE relaxation, 4 runs (28 atoms): from 18 s (12 k-points, 6 steps) to 61 s (16 k-points, 9 steps) on 4 vCPUs (Intel Xeon), summing to 3.1 min.", "PBE relaxation, 2 runs (28 atoms, 2 steps): 10 s (72 k-points) and 11 s (80 k-points) on 16 vCPUs (AMD EPYC).", "PBE single point with band energies, 3 runs (28 atoms, 18 k-points): from 9 s (bands at 20 k-points) to 20 s (bands at 35 k-points) on 16 vCPUs (Intel Xeon), summing to 42 s.", "PBE single point with band energies (28 atoms, 18 k-points, bands at 10 k-points): 18 s on 4 vCPUs (Intel Xeon).", "Together these used 35 vCPU-minutes."]}}